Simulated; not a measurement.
{"formula": "Mg8AgAl2", "space_group": "Immm", "property": "relaxed structure and formation energy", "method": {"name": "r²SCAN", "program": "dft", "known_error": "On alloys and other crystals with few anions or none in our tests, it missed measured formation enthalpies by 0.05 eV per atom and volumes by 1.5% on average. Its competing phases and elements may have used any of our builds. Put on one zero, their energies agreed within 0.13 meV per atom in nine of ten, but about one magnetic run in fifty ended in another state."}, "notes": ["A learned potential took the relaxation's first steps, and DFT finished it. No distortion of lower symmetry was looked for, except any that an order of spins or orbitals brings, so the crystal may be unstable against one.", "The hull is built from a list of measured and predicted phases of these elements, in the same method. Most of those were relaxed by a learned potential and then loosely by DFT, which in a few left the potential's cell as it was.", "In our tests the cohesive energies of 22 transition metals missed by 0.4 eV per atom on average, and a compound carries its elements' errors in proportion.", "The states at the Fermi level are averaged over about 0.1 eV.", "A label such as Mg1 counts that element's sites, in the structure's order.", "The formation energy is relative to hcp Mg, fcc Ag and fcc Al.", "Our list of phases has no other structure of this formula, so none was compared."], "structure": {"cell": {"a": 4.781, "b": 6.763, "c": 14.131}, "sites": [["Mg", "4g", 0, 0.2656, 0], ["Mg", "4i", 0, 0, 0.1732], ["Mg", "8l", 0, 0.2325, 0.3544], ["Ag", "2b", 0, 0.5, 0.5], ["Al", "4j", 0.5, 0, 0.3185]], "relaxed_in": "r²SCAN", "before_relaxation": {"source": "a calculated one from the Alexandria database", "space_group": "Immm", "cell": {"a": 4.802, "b": 6.881, "c": 14.093}, "sites": [["Mg", "4g", 0, 0.2713, 0], ["Mg", "4i", 0, 0, 0.1712], ["Mg", "8l", 0, 0.2286, 0.3532], ["Ag", "2b", 0, 0.5, 0.5], ["Al", "4j", 0.5, 0, 0.3158]]}}, "values": {"formation_energy_eV_per_atom": -0.014, "energy_above_hull_meV_per_atom": 44, "cohesive_energy_eV_per_atom": 2.17, "band_gap_eV": 0.0, "states_at_fermi_level_per_eV_per_atom": 0.32, "unenhanced_sommerfeld_coefficient_mJ_per_K2_per_mol_of_atoms": 0.75, "density_g_per_cm3": 2.59, "volume_Å3_per_atom": 20.77, "magnetic_order": "none", "dimensions_of_bonding": 3, "is_polar": false, "nearest_neighbours_Å": {"Mg–Ag": 2.74, "Mg–Al": 2.91, "Mg–Mg": 3.0}, "neighbours": {"Mg1": "2 Ag at 2.99 Å, 2 Al at 3.02 Å and 7 Mg (2 at 3.04, 4 at 3.15 and 1 at 3.17 Å)", "Mg2": "8 Mg (2 at 3.00, 4 at 3.02 and 2 at 3.04 Å), 4 Al (2 at 3.15 and 2 at 3.38 Å) and 2 Ag at 3.42 Å", "Mg3": "1 Ag at 2.74 Å, 3 Al (2 at 2.91 and 1 at 3.04 Å) and 6 Mg at 3.00 to 3.15 Å", "Ag": "12 Mg (4 at 2.74, 4 at 2.99 and 4 at 3.42 Å) [distorted cuboctahedron]", "Al": "12 Mg at 2.91 to 3.38 Å [anticuboctahedron]"}, "lowest_mixture_of_other_formulas": [{"formula": "Mg3Al2", "space_group": "P4_132", "share_of_atoms": 0.455, "formation_energy_eV_per_atom": -0.018, "structure_is_from": "OQMD"}, {"formula": "Mg26Ag7", "space_group": "Fm-3", "share_of_atoms": 0.429, "formation_energy_eV_per_atom": -0.117, "structure_is_from": "the Materials Project"}, {"formula": "Mg", "share_of_atoms": 0.117}], "energy_above_that_mixture_meV_per_atom": 44}, "notes_on_the_results": {"notes": ["No moments survive from a start with parallel spins."]}, "run_times": {"relaxation_and_ground_state": ["The learned potential PET-MAD, first guess at the structure, which DFT may not use (11 atoms): 11 s on 4 vCPUs (AMD EPYC).", "r²SCAN single point, 3 runs (11 atoms): from 8 s (144 k-points, light settings) to 13 s (144 k-points, spin-polarised, light settings) on 4 vCPUs (AMD EPYC), summing to 34 s.", "r²SCAN single point (11 atoms, 432 k-points): 10 s on 16 vCPUs (AMD EPYC).", "r²SCAN relaxation (11 atoms, 160 k-points, 5 steps): 9 s on 16 vCPUs (AMD EPYC).", "r²SCAN single point with band energies (11 atoms, 192 k-points, bands at 175 k-points): 12 s on 16 vCPUs (AMD EPYC).", "Together these used 11 vCPU-minutes."]}}